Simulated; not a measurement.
{"step": "MoF5* → MoF4* + F*", "covered_by": "Si*, 12 in the cell, or 10.7 a nm²", "face": "Mo(110)", "about": "Part of a network of reactions for the thermal atomic layer deposition of Mo on itself. The slab was cut from the crystal at rev-vdW-DF2's lattice (a = 3.149 Å), and is 6.7 Å thick, with its lowest 50% of atoms held. In rev-vdW-DF2's tests of this slab with Cl, CO and an adatom, a finer k-mesh than the energies' moved an energy of adsorption by up to 0.03 eV (1.5%), a wider cell (where the site was the same) by 0.02 eV (0.8%), and more held layers by 0.02 eV (0.9%), where the percentages are of those energies' mean size. ", "method": "Plane-wave PAW DFT in our DFT code. rev-vdW-DF2 made the structures and vibrations, from starts that learned potentials proposed, and r²SCAN+rVV10, optB88-vdW and RPBE are single points on those structures. optB88-vdW is close kin to rev-vdW-DF2, so their agreement shows little. RPBE has no dispersion, so it binds large fragments too weakly, to the slab and to each other. A star marks what is adsorbed. Energies are electronic, with no zero-point energy unless they say so. PET-MAD ran with D3 dispersion. The slab is Mo64, with its lowest 32 atoms held, in a cell of 1.12 nm² by 25 Å, with a dipole correction. Its k-mesh is 2×2 shifted for structures and 3×3 for energies, which are extrapolated from a Gaussian smearing of 0.2 eV. Each energy had a search for lower electronic states. rev-vdW-DF2's also tested for a magnet, and the other methods have spin only where it found one. In a bond or a structure the slab's atoms are marked (s) and the layer's (l), and z is from the slab's highest atom under the layer alone. Atoms count as bonded within 1.22 times the sum of their covalent radii plus 0.1 Å, and hollows of different stacking aren't told apart. Wavenumbers are with the slab held still, so by the reduced mass the stretch of a bond to one of its atoms is too low, by up to about half where that atom is much the lighter. The layer is held still too, so the stretch of a heavy atom's bond to one of its light atoms can be several times too low. The layer serves as the surface. Its atoms stay near their places in the lowest arrangement found in which all touch the slab, and none of the slab's moves by over about 1.8 Å. Each energy is taken against that layer alone. Whatever the equation names is added to the whole layer. Whether such a layer would form, or last at a process's temperature, isn't tested here. Each reactant and product is at its lowest found, in a cell of its own with the whole layer.", "the_layer_alone_in_rev-vdW-DF2": {"copies_by_their_bonds": {"Si to 4 Mo": 8, "Si to 3 Mo": 4}, "contacts_of_bonding_length_between_copies": {"Si–Si": 12}}, "search": "The learned potential PET-MAD began 18 scans and 40 guesses with the bonds half made, and refined the lowest. DFT tried 2 of its lowest paths, and a lower one may exist. Moves between sites are taken to be faster than the step.", "known_errors": ["Against 15 barriers of small molecules on Ru, Rh, Ir and NiAl, derived from measurements (three are those of functionals that match molecular beams, one of them RPBE), the mean absolute error was 0.41 eV (46% of the mean size) in rev-vdW-DF2, 0.50 (55%) in r²SCAN+rVV10, 0.35 (39%) in optB88-vdW and 0.16 (18%) in RPBE. On average rev-vdW-DF2 put the 7 from the gas 0.56 eV (77%) too low, the 5 splittings on the surface 0.29 eV (31%) too low and the 3 recombinations 0.28 eV (22%) too high. In rev-vdW-DF2, 29 differences between them of over 0.2 eV (0.87 on average) were 58% off, and 86% had the right sign. So rev-vdW-DF2 missed our pass mark (0.2 eV and 25%, with differences under 50% off and 85% right in sign). RPBE met it. Trends between faces are barely tested. No measured case had a halogen, a precursor or a large ligand, or was on Mo or a silicide.", "In all 26 whole reactions that were checked against tabulated enthalpies (of metal halides, carbonyls and RuO₄), all four methods put the way from the gaseous precursor to the film too far uphill, by a mean 1.6 to 1.9 eV a molecule (47% to 57% of the mean size). Their spread doesn't show this error, and how it's shared among the steps is unknown.", "That check is of clean faces. Among spectators only two values were checked, water's binding among O on Ru and CO's barrier to burning among O on Rh (with 0.44 of a layer, against the measured 0.5), and the mean absolute error was 0.18 eV (20% of the mean size) in rev-vdW-DF2, 0.33 (37%) in r²SCAN+rVV10, 0.18 (21%) in optB88-vdW and 0.27 (30%) in RPBE. These are too few for a pass.", "A lower arrangement may exist. A fragment that is no step's reactant has seldom had such a start.", "Of 161 random states and tops on covered faces, a search twice as long from another seed found one lower by over 0.1 eV for 29 (18%), by 1.12 eV at most, and only a higher one for 25. It found one for 1 of the 2 that had none.", "In 14 random cases with no spin in the narrower cells, VASP's r²SCAN+rVV10 gave the saddles' heights over their two ends within 0.008 eV of this program's on average (1.0% of their mean size), and 0.04 eV at worst."], "outcome": "The top is a saddle that was converged on DFT's forces, with a negative curvature along its mode. DFT relaxations from its two sides gave the structures before and after it. Those could stop at 0.05 eV/Å, so either may be a shelf and no true minimum.", "top_above_the_reactants_eV": {"covered": {"rev-vdW-DF2": 0.03, "r²SCAN+rVV10": 0.07, "optB88-vdW": 0.04, "RPBE": -0.02, "range": "0.09 eV, of values near zero (0.04 eV without RPBE)"}, "clean": {"rev-vdW-DF2": 0.09, "r²SCAN+rVV10": 0.08, "optB88-vdW": 0.09, "RPBE": 0.13}}, "top_above_the_free_molecule_eV": {"covered": {"rev-vdW-DF2": -2.41, "r²SCAN+rVV10": -3.11, "optB88-vdW": -2.51, "RPBE": -1.69, "range": "1.42 eV, 58% of their mean size (0.70 eV without RPBE)", "signs": "agree"}, "clean": {"rev-vdW-DF2": -3.91, "r²SCAN+rVV10": -4.44, "optB88-vdW": -3.99, "RPBE": -2.49}}, "rise_of_the_top_from_the_clean_face_eV": {"rev-vdW-DF2": 1.5, "r²SCAN+rVV10": 1.33, "optB88-vdW": 1.49, "RPBE": 0.8, "range": "0.70 eV, 55% of their mean size (0.17 eV without RPBE)", "signs": "agree"}, "rates": {"about": "By transition-state theory, at kT/h over the highest in free energy of the top and the two sides, with no tunnelling, diffusion or count of equivalent paths. Where two fragments meet, a constant is per site, and is to be multiplied by both coverages. The adsorbate's atoms vibrate harmonically on a rigid slab, with imaginary modes and those under 50 cm⁻¹ raised to that, which understates the entropy of what is loosely bound. They leave out the layer's own vibrations and the entropy of its arrangements. The products apart have no energy here, so no rise to them is counted.", "°C": [200, 300, 400], "forward": {"rev-vdW-DF2_zero_point_change_to_the_top_eV": 0.0, "rev-vdW-DF2_prefactor_over_the_top_at_300_°C_per_s": "1.8e+12", "log10_rate_constant_per_s": {"rev-vdW-DF2": [12.0, 12.1, 12.1], "r²SCAN+rVV10": [11.6, 11.7, 11.8], "optB88-vdW": [11.9, 12.0, 12.0], "RPBE": [12.5, 12.5, 12.5], "range": [0.9, 0.8, 0.7], "range_without_RPBE": [0.4, 0.4, 0.3]}}, "from_the_gas": {"about": "Of an ideal gas that is trapped at every collision, and then either leaves or takes this step, on 15 sites a nm².", "collisions_per_site_and_s_at_10_Pa": [5800.0, 5300.0, 4900.0], "log10_chance_per_collision": {"rev-vdW-DF2": [0.0, 0.0, 0.0], "r²SCAN+rVV10": [0.0, 0.0, 0.0], "optB88-vdW": [0.0, 0.0, 0.0], "RPBE": [0.0, 0.0, 0.0], "range": [0.0, 0.0, 0.0], "range_without_RPBE": [0.0, 0.0, 0.0]}}}, "in_rev-vdW-DF2": {"apart": {"MoF5*": "Mo to 1 Si; F to 1 Si (×2)"}, "along_the_path": {"before": {"eV_against_the_top_on_the_structures_mesh": -0.03, "parting_Mo1–F3_Å": 2.54, "bonded": "Mo to 1 Si; F to 1 Si (×2)"}, "top": {"eV_against_the_top_on_the_structures_mesh": 0.0, "parting_Mo1–F3_Å": 3.23, "bonded": "Mo to 1 Si; F to 1 Si (×2)"}, "after": {"eV_against_the_top_on_the_structures_mesh": -0.47, "parting_Mo1–F3_Å": 4.26, "bonded": "Mo to 2 Si; F to 1 Si (×2)"}}, "at_the_top": {"bonds_to_the_slab_Å": {"Mo1–Si(l)": [2.49], "F3–Si(l)": [1.62], "F4–Si(l)": [1.68]}, "own_bonds_Å": {"Mo1–F2": 1.86, "Mo1–F4": 2.33, "Mo1–F5": 1.86, "Mo1–F6": 1.86}, "bader_charge_e": -1.57, "bader_charges_e": {"Mo1": 1.91, "F2": -0.58, "F3": -0.87, "F4": -0.87, "F5": -0.58, "F6": -0.59}, "work_function_eV": {"the_layer_alone": 5.19, "with_it": 5.47}, "moment_of_the_cell_μB": 1.75, "wavenumbers_cm-1": "26i 51 70 85 105 115 140 146 165 167 192 223 245 518 618 628 657 663", "structure_Å": "Mo1 0.00 0.00 4.34; F2 -1.32 -1.28 4.59; F3 -3.04 0.54 3.39; F4 0.86 -1.95 3.41; F5 -0.66 1.53 5.16; F6 1.74 -0.03 4.99; Si(l) -0.21 0.79 1.99; Si(l) -3.06 0.46 1.77; Si(l) 0.89 -2.17 1.74"}}, "doubts": ["Some of these results are doubtful; see the notes after them."], "notes_on_the_results": {"doubts": ["In MoF5* one Mo–F bond is 2.55 Å, against another's 1.86, so that ligand has nearly left.", "In MoF5* one Mo–F bond is 2.49 Å, against another's 1.86, so that ligand has nearly left.", "In rev-vdW-DF2 4 of 5 starts of MoF5* on the clean face didn't stay as they were. The lowest of those became MoF4* + F*, 0.76 eV below the given state, which may be short-lived.", "On PET-MAD 55 of 64 starts of MoF5* on the clean face broke up, so it may split as it lands. Its state is only the lowest that stayed whole."]}, "run_times": ["a search for a fragment's layers with the learned potential PET-MAD (89 atoms): 1,412 s on 16 vCPUs (AMD EPYC).", "anneals by molecular dynamics, and relaxations with a learned potential, and not DFT (76 atoms): 113 s on one shared H100.", "relaxations with a learned potential, and not DFT (76 atoms): 1 s on one shared H100.", "rev-vdW-DF2 relaxation of a slab in our DFT code, 5 runs (76 atoms): 47 to 66 s each on 16 vCPUs (AMD EPYC).", "rev-vdW-DF2 single point on a slab in our DFT code, with a search for lower electronic states, 4 runs (76 to 82 atoms): 22 to 642 s each on 16 vCPUs (AMD EPYC).", "a search for a fragment's poses with the learned potential PET-MAD (82 atoms): 838 s on 16 vCPUs (Intel Xeon).", "a search for a step's saddles with the learned potential PET-MAD (82 atoms): 632 s on 16 vCPUs (AMD EPYC).", "rev-vdW-DF2 search for a saddle and its ends in our DFT code, with the learned potential PET-MAD choosing the steps (82 atoms): 2,199 s on 16 vCPUs (AMD EPYC).", "r²SCAN+rVV10 single point on a slab in our DFT code, with a search for lower electronic states, 2 runs (76 to 82 atoms): 166 to 906 s each on 16 vCPUs (AMD EPYC, Intel Xeon).", "optB88-vdW single point on a slab in our DFT code, with a search for lower electronic states, 2 runs (76 to 82 atoms): 41 to 484 s each on 16 vCPUs (AMD EPYC, Intel Xeon).", "RPBE single point on a slab in our DFT code, with a search for lower electronic states, 2 runs (76 to 82 atoms): 73 to 757 s each on 16 vCPUs (Intel Xeon).", "rev-vdW-DF2 force constants of an adsorbate by finite differences in our DFT code (82 atoms): 1,695 s on 16 vCPUs (Intel Xeon)."]}